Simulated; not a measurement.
{"formula": "SrIr2InSn", "space_group": "P4/nmm", "property": "electric field gradients and quadrupole couplings", "method": {"name": "r²SCAN", "program": "dft", "known_error": "These runs use's own PAW data, which differ from the ground state's."}, "notes": ["The gradients are for atoms at rest. Vzz is the tensor's principal value of largest size. A coupling is the size of eQVzz/h, for the isotope's tabulated quadrupole moment Q (Stone, IAEA, INDC(NDS)-0833, 2021). A site's number counts its element's sites in the structure's order.", "Spin–orbit coupling is left out, which can move the gradients at and beside Ir, In and Sn. In our tests it moved some heavy elements' by next to nothing, and Bi's in Bi₂Se₃ by over half."], "caution": "Some of these results are doubtful; see the notes after them.", "values": {"sites": {"Sr": {"Vzz_1e21_V_per_m2": 2.17, "asymmetry": 0.0, "isotope": "87Sr", "quadrupole_coupling_size_MHz": 16.0, "highest_NQR_line_MHz": 2.66}, "Ir1": {"Vzz_1e21_V_per_m2": 10.2, "asymmetry": 0.0, "Vzz_axis": "along c", "isotope": "191Ir", "quadrupole_coupling_size_MHz": 201, "highest_NQR_line_MHz": 101}, "Ir2": {"Vzz_1e21_V_per_m2": -13.4, "asymmetry": 0.0, "Vzz_axis": "along c (towards a neighbouring Sn)", "isotope": "191Ir", "quadrupole_coupling_size_MHz": 265, "highest_NQR_line_MHz": 132}, "In": {"Vzz_1e21_V_per_m2": -1.5, "asymmetry": 0.0, "isotope": "115In", "quadrupole_coupling_size_MHz": 28.0, "highest_NQR_line_MHz": 4.66}, "Sn": {"Vzz_1e21_V_per_m2": -8.03, "asymmetry": 0.0}}}, "structure": {"origin_choice": 2, "cell": {"a": 4.456, "c": 11.173}, "sites": [["Sr", "2c", 0.25, 0.25, 0.2453], ["Ir", "2a", 0.75, 0.25, 0], ["Ir", "2c", 0.25, 0.25, 0.6392], ["In", "2b", 0.75, 0.25, 0.5], ["Sn", "2c", 0.25, 0.25, 0.8741]], "relaxed_in": "r²SCAN", "starting_structure": "a calculated one from the Open Quantum Materials Database"}, "ground_state": {"method": "r²SCAN", "program": "dft", "energy_above_hull_meV_per_atom": 0, "magnetic_order": "none"}, "notes_on_the_results": {"notes": ["By Löwdin's projections in the DFT code, Ir1's d orbitals hold 8.21 electrons, and dxy + dx²−y² − (dxz + dyz)/2 − dz² is −0.21, with z along the axis of Vzz; Ir2's d orbitals hold 8.32 electrons, and dxy + dx²−y² − (dxz + dyz)/2 − dz² is +0.12, with z along the axis of Vzz. These counts move charge from anions to cations, so they compare only between sites with like neighbours, and to about 0.03 electron. A positive imbalance makes Vzz more positive, but uneven p orbitals, which aren't counted, often outweigh it.", "The gradient at Ir1 and Ir2 is less sure than the known error says.", "At Sr, In and Sn, a coarser mesh of k-points may change the gradient by up to a quarter, or by 0.04 × 10²¹ V/m² where it is small."]}, "run_times": {"this_property": ["r²SCAN single point with electric field gradients (10 atoms, 1,690 k-points): 1.7 min on 4 vCPUs (Intel Xeon).", "r²SCAN single point with electric field gradients on a coarser k-mesh as a check (10 atoms, 784 k-points): 71 s on 4 vCPUs (Intel Xeon).", "r²SCAN single point (10 atoms, 384 k-points): 17 s on 4 vCPUs (AMD EPYC).", "Together these used 13 vCPU-minutes."]}}